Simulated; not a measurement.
{"material": "Bi(0001) on GaN(11−20) (wurtzite structure)", "family": "metal films on covalent crystals", "design": {"metal": "Bi(0001)", "substrate": "GaN(11-20)"}, "interface": "Bi(0001) on GaN(11−20) (wurtzite structure)", "metal_structure": "α-arsenic", "model": "A clean film on a clean face, at 0 K. It is strained to a common cell with at least six of its atoms to a layer, and never to a smaller one or a multiple of that, even where the two lattices match, so it usually meets the face at many different sites. The work of adhesion is the work to part them, or twice the metal's surface energy if that is less. The contact angle follows from it by the Young–Dupré equation.", "method": "r²SCAN+rVV10 with PAW at 450 eV, in the DFT code. The learned potential PET-MAD searched for the face's reconstruction and the film's placing, and DFT relaxed the lowest that it found, with the ceramic's lower half held and the film's outer layers rigid. There is no dipole correction. Each material's crystal and surface energy, and an insulator's band edges, were calculated once beforehand, and aren't among this design's timed runs.", "check_against_measurements": {"summary": "This method failed its check. The work of adhesion was compared with published wetting, mostly read at second hand. Nearly all is of liquid drops, whose works were divided by 0.78, the median ratio of the liquids' measured tensions to the calculated surface energies. On 27 pairs, changes were 0.65 J/m² off, where 0.45 was allowed and predicting none gives 0.61, and the values were 0.7 J/m² too high on average, perhaps because the measured faces were oxidised. Changes of metal on one crystal were 0.44 off, against 0.70, and changes of crystal 0.92, against 0.36. The angle was not scored, and the height and the barrier are unchecked. Only six of the listed crystals were compared, and no film of Sb, Bi or a compound.", "properties": {}}, "warnings": ["There is no spin–orbit coupling, which weakens the bonds of metallic bismuth, and lowers the conduction edge of a compound of lead or bismuth."], "work_of_adhesion_J_per_m2": 0.59, "work_to_part_J_per_m2": 0.59, "work_to_part_before_sides_relax_J_per_m2": 0.72, "work_to_part_by_PET_MAD_J_per_m2": 0.35, "given_back_as_sides_relax_J_per_m2": {"film": 0.05, "ceramic": 0.08}, "contact_angle_degrees": 27, "metal_surface_energy_J_per_m2": 0.31, "ceramic_surface_energy_mean_of_both_faces_J_per_m2": 2.18, "first_layer_above_highest_ceramic_atom_angstrom": 2.4, "first_layer_to_nearest_ceramic_atom": {"Bi–Ga": {"least_angstrom": 2.84, "mean_angstrom": 3.0, "film_atoms": 8, "film_atoms_near_the_least": 7, "near_means_within_angstrom": 0.35}, "Bi–N": {"least_angstrom": 2.58, "mean_angstrom": 3.04, "film_atoms": 8, "film_atoms_near_the_least": 2, "near_means_within_angstrom": 0.35}}, "in_the_top_angstrom_of_a_cell_of_the_bare_face": "2 N and 2 Ga", "area_angstrom2": 142.3, "film_principal_strains": [0.0547, -0.0472], "angle_as_laid_between_film_shortest_in_plane_bond_and_face_shortest_repeat_degrees": 8.6, "k_mesh": [2, 2, 1], "electron_barrier_with_HSE06_edges_eV": 1.25, "ceramic_HSE06_gap_on_its_mesh_eV": 3.25, "barrier_range_over_the_middle_atoms_eV": 0.16, "barrier_definition": "The bulk's HSE06 conduction edge, lined up on the electrostatic potential at the slab's middle atoms, less the slab's r²SCAN+rVV10 Fermi level. The range is the span of those atoms' line-ups. That span is between single sites of a thin, relaxed slab, and isn't the mean's error. In 173 test designs the innermost atoms alone moved the mean by at most about 0.25 eV.", "bulk_HSE06_and_r2SCAN_edges_seconds_on_16_CPUs": 12, "crystals": ["Bi is indexed in R-3m, with a = 4.521 Å, c = 12.034 Å, as DFT relaxed it. It started from the Crystallography Open Database's entry 9009658, which PET-MAD relaxed first."], "structure_relaxed_by_PET_MAD": {"cell_angstrom": [[-5.501, -10.345, 0.0], [11.003, -5.173, 0.0], [0.0, 0.0, 31.286]], "elements": ["Ga", "Ga", "Ga", "Ga", "Ga", "Ga", "Ga", "Ga", "Ga", "Ga", "N", "N", "N", "N", "N", "N", "N", "N", "N", "N", "Ga", "Ga", "Ga", "Ga", "Ga", "N", "N", "N", "N", "N", "Ga", "Ga", "Ga", "Ga", "Ga", "N", "N", "N", "N", "N", "Ga", "Ga", "Ga", "Ga", "Ga", "Ga", "Ga", "Ga", "Ga", "Ga", "N", "N", "N", "N", "N", "N", "N", "N", "N", "N", "Ga", "Ga", "Ga", "Ga", "Ga", "Ga", "Ga", "Ga", "Ga", "Ga", "N", "N", "N", "N", "N", "N", "N", "N", "N", "N", "Ga", "Ga", "Ga", "Ga", "Ga", "Ga", "Ga", "Ga", "Ga", "Ga", "N", "N", "N", "N", "N", "N", "N", "N", "N", "N", "Ga", "Ga", "Ga", "Ga", "Ga", "N", "N", "N", "N", "N", "Ga", "Ga", "Ga", "Ga", "Ga", "N", "N", "N", "N", "N", "Bi", "Bi", "Bi", "Bi", "Bi", "Bi", "Bi", "Bi", "Bi", "Bi", "Bi", "Bi", "Bi", "Bi", "Bi", "Bi", "Bi", "Bi", "Bi", "Bi", "Bi", "Bi", "Bi", "Bi", "Bi", "Bi", "Bi", "Bi", "Bi", "Bi", "Bi", "Bi", "Bi", "Bi", "Bi", "Bi", "Bi", "Bi", "Bi", "Bi", "Bi", "Bi", "Bi", "Bi", "Bi", "Bi", "Bi", "Bi"], "positions_angstrom": [[2.011, -5.296, 5.707], [7.513, -10.469, 5.707], [-3.49, -10.469, 5.707], [7.513, -5.296, 5.707], [2.011, -10.469, 5.707], [3.49, -7.882, 5.707], [-2.012, -7.882, 5.707], [3.49, -2.71, 5.707], [8.991, -7.882, 5.707], [3.49, -13.055, 5.707], [1.822, -7.106, 5.5], [-3.68, -7.106, 5.5], [1.822, -1.934, 5.5], [7.323, -7.106, 5.5], [1.822, -12.279, 5.5], [3.679, -9.693, 5.5], [-1.822, -9.693, 5.5], [3.679, -4.52, 5.5], [-1.822, -4.52, 5.5], [9.18, -4.52, 5.5], [0.906, -7.758, 7.051], [6.407, -12.931, 7.051], [0.906, -2.586, 7.051], [6.407, -7.758, 7.051], [0.906, -12.931, 7.051], [0.911, -9.704, 7.08], [-4.59, -9.704, 7.08], [0.911, -4.531, 7.08], [6.413, -9.704, 7.08], [6.413, -4.531, 7.08], [4.595, -5.172, 7.051], [-0.906, -5.172, 7.051], [-0.906, -10.345, 7.051], [10.097, -5.172, 7.051], [4.595, -10.345, 7.051], [4.59, -7.117, 7.08], [-0.912, -7.117, 7.08], [-0.912, -12.29, 7.08], [-0.912, -1.944, 7.08], [4.59, -12.29, 7.08], [1.834, -5.181, 8.689], [7.335, -10.354, 8.689], [-3.668, -10.354, 8.689], [7.335, -5.181, 8.689], [1.834, -10.354, 8.689], [3.668, -7.767, 8.689], [-1.834, -7.767, 8.689], [3.668, -2.595, 8.689], [9.169, -7.767, 8.689], [3.668, -12.94, 8.689], [1.834, -7.13, 8.689], [-3.668, -7.13, 8.689], [1.834, -1.957, 8.689], [7.335, -7.13, 8.689], [1.834, -12.303, 8.689], [3.668, -9.716, 8.689], [-1.834, -9.716, 8.689], [3.668, -4.544, 8.689], [-1.834, -4.544, 8.689], [9.169, -4.544, 8.689], [4.579, -5.179, 10.28], [-0.911, -5.188, 10.252], [-0.918, -10.357, 10.267], [10.098, -5.177, 10.258], [4.59, -10.348, 10.264], [0.92, -7.766, 10.267], [6.421, -12.944, 10.268], [0.924, -2.592, 10.276], [6.404, -7.767, 10.256], [0.91, -12.938, 10.263], [4.567, -7.132, 10.287], [-0.923, -7.137, 10.285], [-0.934, -12.31, 10.292], [-0.913, -1.956, 10.275], [4.585, -12.303, 10.278], [0.924, -9.718, 10.282], [-4.57, -9.725, 10.292], [0.926, -4.548, 10.306], [6.424, -9.719, 10.273], [6.419, -4.543, 10.275], [1.849, -5.167, 11.928], [7.318, -10.355, 11.895], [-3.667, -10.352, 11.926], [7.341, -5.181, 11.883], [1.864, -10.345, 11.894], [3.673, -7.756, 11.927], [-1.854, -7.776, 11.897], [3.663, -2.595, 11.931], [9.146, -7.753, 11.858], [3.668, -12.928, 11.878], [1.84, -7.108, 11.9], [-3.675, -7.132, 11.881], [1.822, -1.961, 11.915], [7.334, -7.123, 11.849], [1.849, -12.292, 11.879], [3.682, -9.71, 11.884], [-1.84, -9.719, 11.901], [3.668, -4.543, 11.922], [-1.858, -4.524, 11.858], [9.169, -4.528, 11.876], [0.753, -7.865, 13.281], [6.362, -12.999, 13.402], [0.791, -2.62, 13.4], [6.327, -7.848, 13.33], [0.793, -13.057, 13.293], [0.959, -9.684, 13.441], [-4.598, -9.709, 13.49], [0.867, -4.501, 13.505], [6.441, -9.714, 13.461], [6.464, -4.546, 13.444], [4.729, -5.269, 13.381], [-0.84, -5.278, 13.25], [-0.746, -10.461, 13.297], [10.189, -5.238, 13.32], [4.71, -10.399, 13.359], [4.596, -7.129, 13.485], [-0.947, -7.108, 13.455], [-0.897, -12.297, 13.47], [-0.98, -1.931, 13.453], [4.583, -12.285, 13.467], [-0.16, -10.232, 16.245], [3.358, -13.142, 15.428], [6.992, -16.625, 15.84], [-0.831, -14.794, 16.224], [2.851, -17.875, 15.426], [-4.456, -16.019, 15.755], [-1.468, -19.243, 15.884], [7.505, -12.17, 15.868], [8.307, -14.556, 17.691], [0.935, -12.789, 17.6], [4.312, -15.805, 17.005], [-3.369, -13.937, 17.664], [0.357, -17.395, 17.437], [3.836, -20.394, 16.977], [-3.874, -18.64, 17.64], [4.971, -11.456, 17.388], [-1.193, -7.222, 20.162], [2.246, -10.456, 20.162], [5.684, -13.688, 20.162], [-1.88, -11.749, 20.162], [1.558, -14.982, 20.162], [4.996, -18.214, 20.162], [-2.568, -16.275, 20.162], [0.87, -19.508, 20.162], [-0.276, -9.809, 21.775], [3.162, -13.042, 21.775], [6.601, -16.275, 21.775], [-0.964, -14.335, 21.775], [2.475, -17.568, 21.775], [-5.09, -15.628, 21.775], [-1.651, -18.861, 21.775], [7.288, -11.749, 21.775], [8.205, -14.335, 24.174], [0.641, -12.395, 24.174], [4.079, -15.628, 24.174], [-3.485, -13.688, 24.174], [-0.047, -16.921, 24.174], [3.392, -20.154, 24.174], [-4.173, -18.215, 24.174], [4.767, -11.102, 24.174], [-1.193, -7.222, 25.786], [2.246, -10.456, 25.786], [5.684, -13.688, 25.786], [-1.88, -11.749, 25.786], [1.558, -14.982, 25.786], [4.996, -18.214, 25.786], [-2.568, -16.275, 25.786], [0.87, -19.508, 25.786]]}, "structure_relaxed_by_DFT": {"cell_angstrom": [[-5.501, -10.345, 0.0], [11.003, -5.173, 0.0], [0.0, 0.0, 31.286]], "elements": ["Ga", "Ga", "Ga", "Ga", "Ga", "Ga", "Ga", "Ga", "Ga", "Ga", "N", "N", "N", "N", "N", "N", "N", "N", "N", "N", "Ga", "Ga", "Ga", "Ga", "Ga", "N", "N", "N", "N", "N", "Ga", "Ga", "Ga", "Ga", "Ga", "N", "N", "N", "N", "N", "Ga", "Ga", "Ga", "Ga", "Ga", "Ga", "Ga", "Ga", "Ga", "Ga", "N", "N", "N", "N", "N", "N", "N", "N", "N", "N", "Ga", "Ga", "Ga", "Ga", "Ga", "Ga", "Ga", "Ga", "Ga", "Ga", "N", "N", "N", "N", "N", "N", "N", "N", "N", "N", "Ga", "Ga", "Ga", "Ga", "Ga", "Ga", "Ga", "Ga", "Ga", "Ga", "N", "N", "N", "N", "N", "N", "N", "N", "N", "N", "Ga", "Ga", "Ga", "Ga", "Ga", "N", "N", "N", "N", "N", "Ga", "Ga", "Ga", "Ga", "Ga", "N", "N", "N", "N", "N", "Bi", "Bi", "Bi", "Bi", "Bi", "Bi", "Bi", "Bi", "Bi", "Bi", "Bi", "Bi", "Bi", "Bi", "Bi", "Bi", "Bi", "Bi", "Bi", "Bi", "Bi", "Bi", "Bi", "Bi", "Bi", "Bi", "Bi", "Bi", "Bi", "Bi", "Bi", "Bi", "Bi", "Bi", "Bi", "Bi", "Bi", "Bi", "Bi", "Bi", "Bi", "Bi", "Bi", "Bi", "Bi", "Bi", "Bi", "Bi"], "positions_angstrom": [[2.011, -5.296, 5.707], [7.513, -10.469, 5.707], [-3.49, -10.469, 5.707], [7.513, -5.296, 5.707], [2.011, -10.469, 5.707], [3.49, -7.882, 5.707], [-2.012, -7.882, 5.707], [3.49, -2.71, 5.707], [8.991, -7.882, 5.707], [3.49, -13.055, 5.707], [1.822, -7.106, 5.5], [-3.68, -7.106, 5.5], [1.822, -1.934, 5.5], [7.323, -7.106, 5.5], [1.822, -12.279, 5.5], [3.679, -9.693, 5.5], [-1.822, -9.693, 5.5], [3.679, -4.52, 5.5], [-1.822, -4.52, 5.5], [9.18, -4.52, 5.5], [0.906, -7.758, 7.051], [6.407, -12.931, 7.051], [0.906, -2.586, 7.051], [6.407, -7.758, 7.051], [0.906, -12.931, 7.051], [0.911, -9.704, 7.08], [-4.59, -9.704, 7.08], [0.911, -4.531, 7.08], [6.413, -9.704, 7.08], [6.413, -4.531, 7.08], [4.595, -5.172, 7.051], [-0.906, -5.172, 7.051], [-0.906, -10.345, 7.051], [10.097, -5.172, 7.051], [4.595, -10.345, 7.051], [4.59, -7.117, 7.08], [-0.912, -7.117, 7.08], [-0.912, -12.29, 7.08], [-0.912, -1.944, 7.08], [4.59, -12.29, 7.08], [1.834, -5.181, 8.689], [7.335, -10.354, 8.689], [-3.668, -10.354, 8.689], [7.335, -5.181, 8.689], [1.834, -10.354, 8.689], [3.668, -7.767, 8.689], [-1.834, -7.767, 8.689], [3.668, -2.595, 8.689], [9.169, -7.767, 8.689], [3.668, -12.94, 8.689], [1.834, -7.13, 8.689], [-3.668, -7.13, 8.689], [1.834, -1.957, 8.689], [7.335, -7.13, 8.689], [1.834, -12.303, 8.689], [3.668, -9.716, 8.689], [-1.834, -9.716, 8.689], [3.668, -4.544, 8.689], [-1.834, -4.544, 8.689], [9.169, -4.544, 8.689], [4.581, -5.178, 10.282], [-0.911, -5.184, 10.246], [-0.919, -10.355, 10.272], [10.098, -5.179, 10.252], [4.592, -10.348, 10.265], [0.919, -7.764, 10.265], [6.418, -12.944, 10.268], [0.923, -2.591, 10.277], [6.406, -7.768, 10.257], [0.909, -12.939, 10.262], [4.573, -7.127, 10.272], [-0.922, -7.133, 10.276], [-0.93, -12.304, 10.278], [-0.913, -1.954, 10.264], [4.587, -12.298, 10.265], [0.919, -9.713, 10.268], [-4.572, -9.72, 10.278], [0.925, -4.543, 10.284], [6.422, -9.716, 10.261], [6.416, -4.54, 10.262], [1.855, -5.156, 11.917], [7.316, -10.353, 11.895], [-3.665, -10.341, 11.922], [7.342, -5.181, 11.879], [1.866, -10.344, 11.881], [3.677, -7.755, 11.915], [-1.862, -7.769, 11.899], [3.661, -2.591, 11.925], [9.149, -7.751, 11.87], [3.67, -12.922, 11.874], [1.848, -7.1, 11.88], [-3.679, -7.125, 11.87], [1.832, -1.944, 11.894], [7.336, -7.12, 11.84], [1.85, -12.287, 11.861], [3.68, -9.703, 11.866], [-1.839, -9.71, 11.896], [3.673, -4.537, 11.907], [-1.866, -4.52, 11.835], [9.162, -4.519, 11.843], [0.757, -7.856, 13.258], [6.342, -12.982, 13.392], [0.781, -2.61, 13.377], [6.332, -7.846, 13.322], [0.798, -13.056, 13.28], [0.956, -9.675, 13.41], [-4.607, -9.681, 13.465], [0.873, -4.478, 13.449], [6.434, -9.706, 13.448], [6.466, -4.543, 13.432], [4.717, -5.255, 13.395], [-0.807, -5.267, 13.202], [-0.759, -10.449, 13.314], [10.2, -5.25, 13.264], [4.688, -10.384, 13.372], [4.607, -7.118, 13.458], [-0.936, -7.091, 13.44], [-0.889, -12.29, 13.449], [-0.975, -1.918, 13.438], [4.57, -12.267, 13.452], [-0.278, -10.153, 16.172], [3.328, -13.276, 15.473], [6.844, -16.677, 15.878], [-0.987, -14.743, 16.124], [2.622, -17.86, 15.63], [-4.703, -16.01, 15.906], [-1.603, -19.258, 15.815], [7.399, -12.136, 15.893], [8.199, -14.584, 17.632], [0.85, -12.744, 17.444], [4.222, -15.889, 17.227], [-3.433, -13.948, 17.704], [0.134, -17.346, 17.448], [3.599, -20.386, 17.22], [-3.978, -18.599, 17.615], [4.832, -11.471, 17.409], [-1.166, -7.323, 19.924], [2.272, -10.556, 19.924], [5.711, -13.789, 19.924], [-1.854, -11.849, 19.924], [1.585, -15.082, 19.924], [5.023, -18.315, 19.924], [-2.541, -16.375, 19.924], [0.897, -19.608, 19.924], [-0.249, -9.909, 21.537], [3.189, -13.142, 21.537], [6.628, -16.375, 21.537], [-0.937, -14.435, 21.537], [2.502, -17.668, 21.537], [-5.063, -15.728, 21.537], [-1.624, -18.961, 21.537], [7.315, -11.849, 21.537], [8.232, -14.435, 23.935], [0.668, -12.496, 23.935], [4.106, -15.728, 23.935], [-3.458, -13.789, 23.935], [-0.02, -17.022, 23.935], [3.419, -20.254, 23.935], [-4.146, -18.315, 23.935], [4.794, -11.202, 23.935], [-1.166, -7.323, 25.548], [2.272, -10.556, 25.548], [5.711, -13.789, 25.548], [-1.854, -11.849, 25.548], [1.585, -15.082, 25.548], [5.023, -18.315, 25.548], [-2.541, -16.375, 25.548], [0.897, -19.608, 25.548]]}, "run_times": ["search of a film's placings with PET-MAD (168 atoms): 112 s on 16 vCPUs (AMD EPYC).", "r²SCAN+rVV10 relaxation of a slab, 5 runs (48 to 168 atoms): 68 to 427 s each on 16 vCPUs (AMD EPYC).", "r²SCAN+rVV10 levels of a slab (168 atoms): 131 s on 16 vCPUs (AMD EPYC)."]}